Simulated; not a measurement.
{"formula": "SrTi4O8", "space_group": "P-1", "property": "surface energy and band edges", "of": {"face": "(0 1 1)", "termination": "half a plane of O, with half a plane of O at 0.17 Å and Ti at 1.20 Å beneath it as cut"}, "method": {"name": "r²SCAN+U (U = 1.4 eV on Ti) on a slab, with HSE06 for the band edges that are marked so", "program": "dft", "known_error": "Magnets with a gap are untested, and on ten faces of other crystals ionisation energies were on average 0.8 eV too low in r²SCAN and 0.4 eV off in HSE06, and up to 1.7 and 1.1 too low. No slab in those tests had a U."}, "notes": ["The slab was started in the crystal's magnetic order, and no other was tried at the face.", "The moments are sizes, for each element's outermost atoms, however deep those lie. Each is within a sphere whose radius is about 0.4 of its atom's shortest bond, so a change in that bond at the face changes the value by that alone.", "The cut isn't flat, but goes round some atoms.", "The cut breaks 10.3 Ti–O (2.08 to 2.16 Å) and 5.2 Sr–O (2.55 Å) bonds per nm², for the two new faces together.", "The slab is bare and stoichiometric. A learned potential (PET-OMat) chose its cut and starting positions, from which r²SCAN+U relaxed it, with its middle held. A reconstruction may have been missed.", "The remaining notes are on the crystal's structure and ground state.", "r²SCAN+U can choose the wrong magnetic order, or give one to a crystal that really has none.", "A U can give moments to a compound with one d electron that really has none, as it does the metal SrVO₃, and VO₂, whose ions really pair.", "With a U, an order of the d orbitals can distort a crystal far more than it really does."], "caution": "Some of these results are doubtful; see the notes after them.", "structure": {"cell": {"a": 6.006, "b": 6.022, "c": 6.625, "alpha": 63.21, "beta": 78.73, "gamma": 60.62}, "sites": [["Sr", "1a", 0, 0, 0], ["Ti", "2i", 0.0101, 0.7191, 0.553], ["Ti", "2i", 0.4984, 0.2485, 0.5053], ["O", "2i", 0.155, 0.3245, 0.6807], ["O", "2i", 0.1575, 0.8432, 0.6777], ["O", "2i", 0.3058, 0.6842, 0.342], ["O", "2i", 0.319, 0.1868, 0.328]], "relaxed_in": "r²SCAN+U (U = 1.4 eV on Ti)", "starting_structure": "a calculated one from the Alexandria database", "slab": {"atoms": 130, "thickness_A": 24.1, "surface_cell": {"a": 6.01, "b": 13.15, "gamma": 101.8}}}, "values": {"surface_energy_J_per_m2": 0.88, "ionisation_energy_eV": 5.18, "electron_affinity_eV": 4.33, "ionisation_energy_hse06_eV": 5.69, "electron_affinity_hse06_eV": 4.09, "gap_at_face_eV": 0.85, "tensile_surface_stress_averaged_over_directions_N_per_m": 1.2, "outer_atoms_move_out_from_slab_middle_A": {"O": -0.13}, "moment_within_spheres_of_topmost_atoms_μB": {"Ti": 0.0}, "their_moment_within_spheres_in_the_crystal_μB": {"Ti": 0.03}}, "ground_state": {"method": "r²SCAN+U", "program": "dft", "energy_above_hull_meV_per_atom": 78, "magnetic_order": "antiferromagnetic"}, "notes_on_the_results": {"notes": ["Those differ slightly, which adds to the error of any difference between the runs, and can by itself fail a check.", "In HSE06 the crystal and the slab may have their open shells in different states, so its band edges are less sure.", "In the slab's middle, the orbitals that have a U started from the crystal's own filling. Near its faces they went on from a thinner slab's, which had started from that too. The free atoms were slightly shaken. Some or all of the outer Ti ions ended in another filling than the crystal's. The outer ions' other fillings weren't searched, and one may lie lower.", "The remaining notes are on the crystal's structure and ground state.", "The crystal's relaxation began in space group C2/m with 13 atoms in the primitive cell, and didn't keep that symmetry.", "Against the structure on which the magnetic orders were first compared, the lowest one's relaxation shifts atoms by up to 0.07 Å."]}, "run_times": {"this_property": ["The learned potential PET-OMat, first guess at the structure, which DFT may not use (26 atoms): 11 s on 4 vCPUs (AMD EPYC).", "The learned potential PET-OMat, screening and relaxations of candidate slabs, 4 runs: from 65 s (at most 96 atoms, 1 face) to 3.2 min (at most 200 atoms, 7 faces) on 16 vCPUs, summing to 8.4 min.", "r²SCAN+U single point, with its SCF unconverged (78 atoms, 15 k-points, spin-polarised, cell with vacuum): 60 min on 16 vCPUs (AMD EPYC).", "r²SCAN+U single point, 2 runs (15 k-points, spin-polarised, cell with vacuum): 23 min (104 atoms) and 1.7 h (78 atoms) on 32 vCPUs (AMD EPYC).", "r²SCAN+U single point, 16 runs (spin-polarised): from 37 s (26 atoms, 90 k-points) to 55 min (78 atoms, 54 k-points, cell with vacuum) on 16 vCPUs (AMD EPYC), summing to 1.9 h.", "r²SCAN+U relaxation in a fixed cell, 10 runs (spin-polarised): from 1.8 min (26 atoms, 90 k-points, 7 steps) to 25 min (78 atoms, 12 k-points, cell with vacuum, 17 steps) on 16 vCPUs (AMD EPYC), summing to 1.7 h.", "r²SCAN+U single point with band energies, 4 runs (spin-polarised): from 20 s (13 atoms, 5×5×5 k-mesh, bands at 1 k-point) to 13 min (130 atoms, 15 k-points, bands at 17 k-points, cell with vacuum) on 16 vCPUs (AMD EPYC), summing to 25 min.", "r²SCAN+U single point with band energies (13 atoms, 48 k-points, bands at 1 k-point, spin-polarised): 19 s on 4 vCPUs (Intel Xeon).", "HSE06 single point with band energies (13 atoms, 48 k-points, bands at 3 k-points, spin-polarised): 56 s on 16 vCPUs (AMD EPYC).", "HSE06 single point, with its SCF unconverged (52 atoms, 6 k-points, spin-polarised, cell with vacuum): 23 min on 16 vCPUs (Intel Xeon).", "HSE06 single point, with its SCF unconverged, 3 runs (78 atoms, 6 k-points, spin-polarised, cell with vacuum): 11 to 25 min each on 32 vCPUs (AMD EPYC), summing to 51 min.", "HSE06 single point, unfinished (52 atoms, 6 k-points, spin-polarised, cell with vacuum): 10 h on 16 vCPUs (Intel Xeon).", "HSE06 single point (78 atoms, 6 k-points, spin-polarised, cell with vacuum): 2.7 h on 32 vCPUs (Intel Xeon).", "Together these used 427 vCPU-hours.", "These runs were for 5 cuts of its faces together."]}}